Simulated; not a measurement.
{"formula": "Ag2BeSnTe4", "space_group": "I-42m", "property": "orbital make-up of the electronic states", "method": {"name": "r²SCAN+rVV10, with Löwdin's projections of the states", "program": "our DFT code", "known_error": "In our tests on 61 crystals, our DFT code and VASP agreed within 0.05 eV on a centre and 1 point on a share nine times in ten, but another choice of orbitals often changes a share by 10 to 60% of itself, and typically moves a centre by 0.1 eV, or by 0.3 for an early metal's d and 0.7 for a metal's p."}, "notes": ["Our DFT code projects the states on free atoms' orbitals, made orthogonal by Löwdin's method, and our own script averages over energy, so counts and shares are approximate.", "A shell's centre is the mean energy of the middle 80% of its filled states, over all its element's atoms, and its marks are the means around their 10% and 90% points. Its count includes its share of the bonds, so a formally empty shell has one too.", "Energies are from the Fermi level, and states are counted down to −12 eV, or −17 for Sn 5s, Sn 5p, Te 5s and Te 5p. A shell may have gaps between its marks, so its centre is a mean and needn't be a level. Weight in a distant band can pull a mark far out, and the centre too.", "Densities of states are of both spins, and are converged to about 5%, except beside narrow peaks and in dips. Those at the Fermi level are averaged over about 0.1 eV, so beside a steep edge they take in its tail.", "The rest of the states lies in shells that aren't named, such as most elements' outer s, or in no orbital, as between the atoms. Most metals' empty p shells aren't projected on, so their neighbours' counts and shares take in part of that weight.", "These states are calculated without spin–orbit coupling, which would split Sn 5p and Te 5p.", "The remaining notes are on the crystal's structure and ground state.", "r²SCAN+rVV10 puts Cu's and Ag's filled d levels too high, so such a compound's gap is typically 0.6 to 1.1 eV too narrow, and can close."], "values": {"filled_shells": {"Ag 4d": {"electrons_per_atom": 9.9, "centre_eV": -4.17, "lower_mark_eV": -4.9, "upper_mark_eV": -2.4}, "Sn 5s": {"electrons_per_atom": 1.4, "centre_eV": -8.32, "lower_mark_eV": -12.3, "upper_mark_eV": -5.7}, "Sn 5p": {"electrons_per_atom": 2.2, "centre_eV": null, "lower_mark_eV": null, "upper_mark_eV": -2.3}, "Te 5s": {"electrons_per_atom": 1.7, "centre_eV": -11.64, "lower_mark_eV": -12.4, "upper_mark_eV": -7.9}, "Te 5p": {"electrons_per_atom": 4.4, "centre_eV": -3.02, "lower_mark_eV": -5.4, "upper_mark_eV": -0.8}}, "states_at_the_fermi_level_per_eV_per_atom": 0.056, "mean_states_per_eV_per_atom_in_ranges_from_the_fermi_level": {"−1.5 to 0 eV": 0.44, "−0.3 to 0 eV": 0.17, "0 to 0.3 eV": 0.055, "0 to 1.5 eV": 0.17}, "shares_at_the_fermi_level_percent": {"Te 5p": 72, "Ag 4d": 11, "Sn 5s": 8, "Te 5s": 2, "Sn 5p": 1, "the rest": 5}, "states_at_the_fermi_level_per_eV_per_atom_of_its_element": {"Ag 4d": 0.024, "Sn 5s": 0.037, "Sn 5p": 0.003, "Te 5s": 0.003, "Te 5p": 0.081}}, "structure": {"cell": {"a": 6.048, "c": 13.03}, "sites": [["Ag", "4d", 0, 0.5, 0.25], ["Be", "2a", 0, 0, 0], ["Sn", "2b", 0, 0, 0.5], ["Te", "8i", 0.2259, 0.2259, 0.1181]], "relaxed_in": "r²SCAN+rVV10", "starting_structure": "a calculated one, made by putting other elements into a structure from the Materials Project or the Crystallography Open Database and relaxing it with the learned potential PET-OMat"}, "ground_state": {"method": "r²SCAN+rVV10", "program": "our DFT code", "energy_above_hull_meV_per_atom": 59, "magnetic_order": "none"}, "notes_on_the_results": {"notes": ["Part of Sn 5p lies far down, among the s bands, which pull its lower mark down to −11.6 eV, and can pull its centre too, which comes out at −4.55 eV, so neither is given as a value.", "Within 1.5 eV of the Fermi level the density of states, per eV and atom and averaged over about 0.1 eV, is highest (0.58) at −1.35 eV. Within 1.5 eV of the Fermi level it is lowest (0.039) at +0.05 eV."]}, "run_times": {"this_property": ["Our DFT code, r²SCAN+rVV10 single point with density of states (8 atoms, 7×7×7 k-mesh, 12×12×12 k-mesh for the density of states): 37 s on 16 vCPUs (Intel Xeon)."]}}